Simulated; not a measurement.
{"formula": "YScNi2Al", "space_group": "Imm2", "property": "plasma frequency and Fermi velocity", "method": {"name": "r²SCAN", "program": "The DFT code and BoltzTraP2 26.3.1", "known_error": "In our tests on 28 metals, its plasma frequencies missed the measured ones by 13% in the median and were mostly too high, most of all in the magnets Fe and FeSn, at 1.7 and 2.6 times the measured."}, "notes": ["BoltzTraP2 interpolated the bands from 1024 irreducible k-points. The sums over the Fermi surface are at 300 K, without spin–orbit coupling. The plasma frequency is Drude's, unscreened. All electrons are taken to have one mean free path λ, which isn't calculated. Correlations that make electrons heavier are left out."], "values": {"plasma_frequency_eV": 3.86, "rms_fermi_velocity_1e5_m_per_s": 4.15, "resistivity_times_mean_free_path_1e-16_ohm_m2": 14.6, "lowest_plasma_frequency_eV": 2.43, "highest_plasma_frequency_eV": 5.12, "resistivity_times_mean_free_path_along_best_axis_1e-16_ohm_m2": 9.67, "resistivity_times_mean_free_path_along_worst_axis_1e-16_ohm_m2": 30.8}, "structure": {"cell": {"a": 4.122, "b": 5.252, "c": 8.025}, "sites": [["Y", "2a", 0, 0, 0], ["Sc", "2a", 0, 0, 0.4063], ["Ni", "4d", 0, 0.2676, 0.703], ["Al", "2b", 0, 0.5, 0.2022]], "relaxed_in": "r²SCAN", "starting_structure": "a calculated one from the Open Quantum Materials Database"}, "ground_state": {"method": "r²SCAN", "program": "dft", "energy_above_hull_meV_per_atom": 20, "magnetic_order": "none"}, "notes_on_the_results": {"notes": ["The plasma frequency is 5.12 eV along a, 3.56 along c and 2.43 along b, with a root mean square of 3.86. On their own k-mesh, these sums have 0.58 states per eV and atom at the Fermi level.", "The resistivity times λ is 9.67 × 10⁻¹⁶ Ω m² along a, 14.5 along c and 30.8 along b, with a harmonic mean of 14.6."]}, "run_times": {"this_property": ["r²SCAN single point with band energies, 4 runs (5 atoms, 576 k-points): from 20 s (bands at 152 k-points) to 31 s (bands at 320 k-points) on 4 vCPUs (Intel Xeon), summing to 1.7 min.", "r²SCAN single point with band energies (5 atoms, 576 k-points, bands at 1,024 k-points): 22 s on 16 vCPUs (Intel Xeon).", "BoltzTraP2, band interpolation and Boltzmann transport, 3 runs (5 atoms): from 5 s (4 bands, 152 irreducible k-points) to 7 s (4 bands, 1,024 irreducible k-points) on 4 vCPUs (AMD EPYC), summing to 18 s.", "Together these used 14 vCPU-minutes."]}}